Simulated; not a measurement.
{"formula": "TiRhAuZn", "space_group": "P4mm", "property": "electric field gradients and quadrupole couplings", "method": {"name": "r²SCAN", "program": "dft", "known_error": "These runs use's own PAW data, which differ from the ground state's."}, "notes": ["The gradients are for atoms at rest. Vzz is the tensor's principal value of largest size. A coupling is the size of eQVzz/h, for the isotope's tabulated quadrupole moment Q (Stone, IAEA, INDC(NDS)-0833, 2021).", "Spin–orbit coupling is left out, which can move the gradients at and beside Au. In our tests it moved some heavy elements' by next to nothing, and Bi's in Bi₂Se₃ by over half."], "caution": "Some of these results are doubtful; see the notes after them.", "structure": {"cell": {"a": 2.96, "c": 6.924}, "sites": [["Ti", "1a", 0, 0, 0], ["Rh", "1b", 0.5, 0.5, 0.2242], ["Au", "1b", 0.5, 0.5, 0.7155], ["Zn", "1a", 0, 0, 0.4577]], "relaxed_in": "r²SCAN", "starting_structure": "a calculated one from the Alexandria database"}, "values": {"sites": {"Ti": {"Vzz_1e21_V_per_m2": 0.68, "asymmetry": 0.0, "isotope": "49Ti", "quadrupole_coupling_size_MHz": 4.08, "highest_NQR_line_MHz": 0.874}, "Rh": {"Vzz_1e21_V_per_m2": -1.07, "asymmetry": 0.0}, "Au": {"Vzz_1e21_V_per_m2": -5.4, "asymmetry": 0.0, "Vzz_axis": "along c", "isotope": "197Au", "quadrupole_coupling_size_MHz": 71.4, "highest_NQR_line_MHz": 35.7}, "Zn": {"Vzz_1e21_V_per_m2": -0.31, "asymmetry": 0.0, "isotope": "67Zn", "quadrupole_coupling_size_MHz": 0.908, "highest_NQR_line_MHz": 0.272}}}, "ground_state": {"method": "r²SCAN", "program": "dft", "energy_above_hull_meV_per_atom": 85, "magnetic_order": "none"}, "notes_on_the_results": {"notes": ["By Löwdin's projections in the DFT code, Au's d orbitals hold 9.69 electrons, and dxy + dx²−y² − (dxz + dyz)/2 − dz² is +0.01, with z along the axis of Vzz. These counts move charge from anions to cations, so they compare only between sites with like neighbours, and to about 0.03 electron. A positive imbalance makes Vzz more positive, but uneven p orbitals, which aren't counted, often outweigh it.", "The gradient at Au is less sure than the known error says. Those of linear gold(I) were 11 to 38% too small, and those of square-planar gold(III) up to 1.9 mm/s off, most of all where the measured one is near zero.", "At Ti, Rh and Zn, a coarser mesh of k-points may change the gradient by up to a quarter, or by 0.04 × 10²¹ V/m² where it is small."]}, "run_times": {"this_property": ["r²SCAN single point with electric field gradients (4 atoms, 15,884 k-points): 86 s on 4 vCPUs (Intel Xeon).", "r²SCAN single point with electric field gradients on a coarser k-mesh as a check (4 atoms, 6,272 k-points): 22 s on 4 vCPUs (Intel Xeon).", "r²SCAN single point (4 atoms, 3,388 k-points): 38 s on 4 vCPUs (Intel Xeon).", "Together these used 9.7 vCPU-minutes."]}}